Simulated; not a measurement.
{"formula": "NaSr3Y(PO4)3F", "space_group": "P-3", "property": "band gap under pressure", "method": {"name": "r²SCAN, from cells of slightly less and more volume with the shape and atoms relaxed, at 0 K", "program": "dft", "known_error": "In our tests of r²SCAN on nine mostly stiff crystals without moments, the gap's dE/d ln V was on average 1.0 eV from the measured one and its dE/dP 7 meV per GPa, though a soft crystal's error per GPa can be many times that."}, "notes": ["The remaining notes are on the crystal's structure and ground state.", "The gap in r²SCAN is typically 20 to 30% too narrow, by our tests."], "structure": {"cell": {"a": 9.524, "c": 7.118}, "sites": [["Na", "2d", "1/3", "2/3", 0.0241], ["Sr", "6g", 0.0218, 0.2595, 0.2397], ["Y", "2d", "1/3", "2/3", 0.5241], ["P", "6g", 0.031, 0.407, 0.7386], ["O", "6g", 0.0438, 0.3035, 0.8953], ["O", "6g", 0.1075, 0.3803, 0.5595], ["O", "6g", 0.1332, 0.5907, 0.7766], ["O", "6g", 0.1489, 0.6446, 0.2873], ["F", "2c", 0, 0, 0.2888]], "relaxed_in": "r²SCAN", "starting_structure": "a calculated one from the Materials Cloud three-dimensional crystals database, as copied in the data set Massive Atomic Diversity"}, "values": {"gap_slope_with_pressure_meV_per_GPa": 73.6, "gap_slope_with_log_volume_eV": -6.03, "least_direct_gap_slope_with_log_volume_eV": -6.05, "hydrostatic_bulk_modulus_GPa": 81.9}, "ground_state": {"method": "r²SCAN", "program": "dft", "energy_above_hull_meV_per_atom": 0, "band_gap_eV": 6.2, "magnetic_order": "none"}, "notes_on_the_results": {"notes": ["With 2% less and more volume (steps of 0.02 in ln V), and the shape and atoms relaxed, the pressure changes by +1.73 and −1.55 GPa, which is a bulk modulus of 81.9 GPa. Each 1% of volume changes a by 0.35% and c by 0.29%.", "The r²SCAN gap changes by +120 meV when squeezed and by −121 meV when stretched, so dE/d ln V is −6.03 eV and dE/dP is 73.6 meV per GPa.", "The least direct gap changes by +120 meV when squeezed and by −122 meV when stretched, so its dE/d ln V is −6.05 eV and its dE/dP is 73.9 meV per GPa."]}, "run_times": {"this_property": ["r²SCAN relaxation in a fixed cell, 5 runs (42 atoms, 96 k-points): from 32 s (3 steps) to 64 s (6 steps) on 16 vCPUs (AMD EPYC), summing to 3.6 min.", "r²SCAN single point with band energies, 3 runs (42 atoms, 24 k-points, bands at 28 k-points): 17 to 21 s each on 16 vCPUs (AMD EPYC), summing to 56 s.", "Together these used 72 vCPU-minutes."]}}